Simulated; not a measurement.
{"film": "amorphous In–Ga oxide (In:Ga = 3:1)", "defect": "an oxygen vacancy", "method": "Plane-wave PAW DFT in VASP 6.6.1, with the potentials In_d, Ga_d_GW, Zn, O and H, at 450 eV, in a periodic amorphous cell of about 72 metal atoms, made self-consistent at the one k-point (¼, ¼, ¼). Each run begins with a rough one in PBEsol, which in a charged cell gives a BRMIX warning, as it starts from neutral atoms. Every run is a single point at a structure that r²SCAN relaxed in our DFT code, in a cell that a learned potential had quenched. A defect's structure is a minimum from a search about one site. It needn't be the lowest there, nor its charge the stable one. The cell has one defect for about 100 O, and a uniform background cancels any charge. Its O are matched to the perfect film's by the least movement, which also names any vacant site, and a distance from the defect is from the nearest of that site and its H. The O K edge is the absorption of X-rays by one O's 1s electron, in the dipole approximation, as the mean of three polarisations. The cell is made self-consistent, without spin, with a whole 1s electron or half of one taken from that O and from the cell, in the meta-GGA r²SCAN or LAK. With that density held, the empty levels are found at four special k-points. A line's energy is its level, plus the cost in total energy of the whole hole in the same functional, plus one constant for each method, which puts crystalline ZnO's highest peak at 537.6 eV, the median of seven published spectra, which span 1.1 eV. Lines are Gaussians, 1 eV wide at half height, and there are no vibrations or excitations of a second electron. Everything is for 528 to 548 eV. The edge is where the cross-section first reaches 0.25 Mb, the mean energy is weighted by it, and a peak is a maximum that stands out by 3% of the highest. An initial-state shift is the depth of r²SCAN's 1s level with no hole, less the mean in the perfect cell. For that, the levels of the half of the atoms that lie furthest from the defect are aligned with the perfect cell's. The O is the hydroxyl's, or at a vacancy the one within 4 Å whose level the vacancy changes most, up or down. It's compared with the O at the same site of the perfect film. A film's spectrum would be the mean over all its O. The initial-state shifts aren't corrected for the charged defect's periodic images or background. In, Ga and Zn count as bonded to O within 2.65, 2.35 and 2.5 Å, and to H within 2.45, 2.2 and 2.25, and H to O within 1.3.", "film's_making": "The film is modelled by 8 cubic, periodic and stoichiometric cells of 180 atoms, with no surface and no hydrogen of their own. A learned potential cooled each from a melt, at 10 K/ps from 1,900 to 700 K, at no pressure. r²SCAN relaxed the cells to zero pressure, though a cube keeps a shear stress of about 1 GPa, and aged them: it put a vacancy (neutral, and +2) or a proton at each O, or a hydride beside each metal atom, relaxed, undid that and relaxed again, and kept any form that was over 0.04 eV lower with no O–O or metal–metal bond. A wider search can still find lower ones. A sputtered or ALD film isn't made so, and its structure may differ.", "known_errors": "At three sites in r²SCAN with a whole hole, a 3×3×3 mesh in place of the four k-points changed the cross-section by 1% on average, and moved the edge and peaks by at most 0.1 eV, though a faint peak can come or go. No larger cell was tried, and no second code has repeated a spectrum.", "lab_check": "Six measured peaks of crystalline β-Ga₂O₃, In₂O₃ and Mg(OH)₂ were compared with our nearest ones. On the scale that we had fixed beforehand, from the highest peaks of ZnO and MgO, r²SCAN's with a whole hole were 1.0 eV off on average, or 30% of the peaks' spacing, which misses our bar of 15%. That matched different peaks of MgO, so after seeing the spectra we set the scale here on ZnO alone. On it the miss is 0.5 eV (15%) with a whole hole in either functional, which is no fresh test. Half a hole does as well on the oxides, but gives no separate first peak in the hydroxide. The heights weren't checked, and we found no measured spectrum of a film like these or of a defect.", "series": "O K edges: oxygen vacancies in amorphous In–Ga oxide (In:Ga = 3:1)", "cell": {"name": "cell 8, site 91", "atoms_with_no_defect": "In54 Ga18 O108", "side_Å": 13.25, "film's_density_g/cm³": 6.51}, "charge": "+2", "metals_about_the_vacant_site_in_the_perfect_film": "In2Ga2", "atoms_within_4_Å_of_the_defect_or_described_below,_by_their_numbers_in_this_cell,_xyz_in_Å": "the vacant site: 0.00 0.00 0.00; Ga 59: -1.82 -0.45 -1.20; O 164: -0.10 -1.03 -1.98; Ga 63: -0.36 -1.88 1.26; O 105: -0.24 -0.36 2.28; In 29: -0.78 1.62 1.49; In 10: 1.85 -0.67 -1.29; O 171: -2.29 0.56 0.37; O 74: 1.07 -2.34 0.16; O 80: 1.08 2.24 0.75; O 78: -1.64 -2.06 -0.13; O 79: 2.90 1.02 -0.88; O 173: -2.10 1.29 -2.06; O 108: 0.63 2.33 -2.24; Ga 71: 1.41 3.19 -0.84; In 25: -0.31 -3.27 -1.47; In 16: 3.07 1.51 1.18; O 158: 3.26 -0.67 1.41; O 139: -1.65 3.31 0.41", "O": "atom 74", "is": "the most changed O within 4 Å", "neighbours_(and_how_many_O_each_metal_has)": "Ga at 1.87 Å (4 O), Ga at 1.92 Å (4 O), In at 2.33 Å (6 O), In at 2.34 Å (5 O)", "from_the_defect_Å": 2.58, "in_the_perfect_film": "Ga at 1.85 Å (4 O), Ga at 1.88 Å (5 O), In at 2.30 Å (6 O), In at 2.44 Å (6 O)", "moved_from_there_Å": 0.12, "initial-state_shift_in_r²SCAN_eV": 0.82, "of_which_the_change_from_the_perfect_film_eV": 0.76, "absorption_in_the_perfect_film": {"cross-section_in_Mb_at_every_0.5_eV_from_528_eV": {"r²SCAN, whole hole": "0.00 0.00 0.00 0.00 0.00 0.01 0.02 0.05 0.11 0.20 0.40 0.79 1.17 1.22 0.99 0.75 0.63 0.62 0.65 0.69 0.73 0.72 0.66 0.70 0.81 0.86 0.77 0.62 0.54 0.50 0.46 0.41 0.32 0.29 0.33 0.38 0.38 0.37 0.34 0.31 0.30", "r²SCAN, half a hole": "0.00 0.00 0.00 0.00 0.01 0.02 0.04 0.08 0.12 0.22 0.40 0.65 0.95 1.13 1.02 0.85 0.77 0.77 0.77 0.82 0.87 0.78 0.73 0.77 0.86 1.03 1.05 0.87 0.74 0.69 0.64 0.50 0.39 0.40 0.47 0.49 0.46 0.42 0.37 0.35 0.37", "LAK, whole hole": "0.00 0.00 0.00 0.00 0.00 0.01 0.02 0.05 0.12 0.21 0.43 0.83 1.17 1.18 0.94 0.71 0.60 0.59 0.60 0.62 0.67 0.67 0.62 0.65 0.77 0.82 0.76 0.62 0.55 0.52 0.47 0.41 0.33 0.29 0.32 0.37 0.38 0.37 0.34 0.31 0.30"}, "peaks_in_eV_(and_Mb)": {"r²SCAN, whole hole": "534.3 (1.25), 538.2 (0.73), 540.4 (0.86), 545.7 (0.38)", "r²SCAN, half a hole": "534.5 (1.13), 537.9 (0.87), 540.8 (1.08), 545.4 (0.49)", "LAK, whole hole": "534.2 (1.22), 538.2 (0.68), 540.5 (0.82), 545.9 (0.38)"}, "edge_eV": {"r²SCAN, whole hole": 532.66, "r²SCAN, half a hole": 532.6, "LAK, whole hole": 532.62}, "mean_energy_eV": {"r²SCAN, whole hole": 538.91, "r²SCAN, half a hole": 539.28, "LAK, whole hole": 538.92}}, "absorption_with_the_defect": {"cross-section_in_Mb_at_every_0.5_eV_from_528_eV": {"r²SCAN, whole hole": "0.00 0.00 0.00 0.00 0.00 0.00 0.01 0.04 0.12 0.29 0.62 1.11 1.30 1.11 0.95 0.94 0.83 0.62 0.51 0.54 0.60 0.60 0.65 0.67 0.64 0.64 0.67 0.60 0.49 0.48 0.46 0.44 0.38 0.30 0.28 0.31 0.35 0.38 0.40 0.39 0.35", "r²SCAN, half a hole": "0.00 0.00 0.00 0.00 0.00 0.01 0.03 0.09 0.17 0.29 0.55 0.90 1.11 1.15 1.07 1.04 0.99 0.81 0.73 0.73 0.71 0.74 0.77 0.77 0.75 0.80 0.86 0.74 0.65 0.62 0.61 0.55 0.42 0.35 0.37 0.42 0.43 0.44 0.45 0.41 0.37", "LAK, whole hole": "0.00 0.00 0.00 0.00 0.00 0.00 0.01 0.05 0.14 0.32 0.68 1.14 1.23 1.02 0.90 0.89 0.78 0.60 0.49 0.51 0.56 0.56 0.60 0.63 0.61 0.61 0.64 0.60 0.50 0.48 0.47 0.43 0.37 0.30 0.28 0.31 0.35 0.37 0.39 0.38 0.34"}, "peaks_in_eV_(and_Mb)": {"r²SCAN, whole hole": "533.9 (1.30), 539.4 (0.67), 547.1 (0.40)", "r²SCAN, half a hole": "534.4 (1.16), 540.9 (0.86), 546.8 (0.45)", "LAK, whole hole": "533.8 (1.26), 541.0 (0.64), 547.1 (0.40)"}, "edge_eV": {"r²SCAN, whole hole": 532.42, "r²SCAN, half a hole": 532.36, "LAK, whole hole": 532.33}, "mean_energy_eV": {"r²SCAN, whole hole": 538.69, "r²SCAN, half a hole": 538.98, "LAK, whole hole": 538.69}}, "change_from_the_perfect_film_eV": {"edge": {"r²SCAN, whole hole": -0.25, "r²SCAN, half a hole": -0.24, "LAK, whole hole": -0.29}, "mean energy": {"r²SCAN, whole hole": -0.22, "r²SCAN, half a hole": -0.3, "LAK, whole hole": -0.23}}, "run_times": ["r²SCAN ground state, with core levels and field gradients, in VASP, 2 runs (179 to 180 atoms): 496 to 824 s each on 16 vCPUs (AMD EPYC).", "r²SCAN single point with a core hole, and its absorption at that density, in VASP, 2 runs (179 to 180 atoms): 1,920 to 3,385 s each on 16 vCPUs (AMD EPYC).", "r²SCAN single point with half a core hole, and its absorption at that density, in VASP, 2 runs (179 to 180 atoms): 1,801 to 2,480 s each on 16 vCPUs (AMD EPYC, Intel Xeon).", "LAK single point with a core hole, and its absorption at that density, in VASP, 2 runs (179 to 180 atoms): 2,259 to 2,899 s each on 16 vCPUs (AMD EPYC, Intel Xeon).", "LAK ground state, with core levels and field gradients, in VASP, 2 runs (179 to 180 atoms): 796 to 901 s each on 16 vCPUs (AMD EPYC, Intel Xeon)."]}